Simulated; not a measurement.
{"formula": "La6CoIn2N", "space_group": "P-1", "property": "relaxed structure and formation energy", "method": {"name": "r²SCAN", "program": "dft", "known_error": "On alloys and other crystals with few anions or none in our tests, it missed measured formation enthalpies by 0.05 eV per atom and volumes by 1.5% on average. Its competing phases and elements may have used any of our builds. Put on one zero, their energies agreed within 0.13 meV per atom in nine of ten, but about one magnetic run in fifty ended in another state."}, "notes": ["A learned potential took the relaxation's first steps, and DFT finished it. No distortion of lower symmetry was looked for, except any that an order of spins or orbitals brings, so the crystal may be unstable against one.", "The hull is built from a list of measured and predicted phases of these elements, in the same method. Most of those were relaxed by a learned potential and then loosely by DFT, which in a few left the potential's cell as it was.", "In our tests the cohesive energies of 22 transition metals missed by 0.4 eV per atom on average, and a compound carries its elements' errors in proportion.", "The states at the Fermi level are averaged over about 0.1 eV.", "A label such as La1 counts that element's sites, in the structure's order.", "Our list of phases has no other structure of this formula, so none was compared."], "values": {"formation_energy_eV_per_atom": -0.58, "energy_above_hull_meV_per_atom": 108, "cohesive_energy_eV_per_atom": 4.37, "band_gap_eV": 0.0, "states_at_fermi_level_per_eV_per_atom": 0.53, "unenhanced_sommerfeld_coefficient_mJ_per_K2_per_mol_of_atoms": 1.26, "density_g_per_cm3": 6.44, "volume_Å3_per_atom": 29.29, "magnetic_order": "none", "dimensions_of_bonding": 3, "is_polar": false, "nearest_neighbours_Å": {"La–N": 2.5, "La–Co": 2.57, "La–In": 3.47}, "neighbours": {"La1": "1 Co at 2.57 Å, 1 N at 2.63 Å (Co–La–N 165°), 4 In at 3.47 to 4.07 Å and 8 La at 3.61 to 3.95 Å", "La2": "1 N at 2.50 Å, 1 Co at 2.99 Å (N–La–Co 173°), 4 In at 3.52 to 3.80 Å and 8 La at 3.61 to 3.96 Å", "La3": "1 Co at 2.57 Å, 1 N at 2.64 Å (Co–La–N 166°), 4 In at 3.48 to 4.09 Å and 8 La at 3.63 to 3.96 Å", "Co": "6 La (4 at 2.57 and 2 at 2.99 Å) [octahedron, uneven bonds]", "In": "12 La at 3.47 to 4.09 Å", "N": "6 La (2 at 2.50, 2 at 2.63 and 2 at 2.64 Å) [NLa₆ octahedron]"}, "lowest_mixture_of_other_formulas": [{"formula": "La3InN", "space_group": "Pm-3m", "share_of_atoms": 0.5, "formation_energy_eV_per_atom": -1.038, "structure_is_from": "the Materials Project"}, {"formula": "La8CoIn3", "space_group": "P6_3mc", "share_of_atoms": 0.4, "formation_energy_eV_per_atom": -0.41, "structure_is_by_analogy": true}, {"formula": "LaCo3", "space_group": "R-3m", "share_of_atoms": 0.067, "formation_energy_eV_per_atom": -0.036, "structure_is_from": "Alexandria"}, {"formula": "LaCo", "space_group": "P6_3/mmc", "share_of_atoms": 0.033, "formation_energy_eV_per_atom": -0.07, "structure_is_from": "our own calculations"}], "energy_above_that_mixture_meV_per_atom": 108}, "structure": {"cell": {"a": 7.307, "b": 7.309, "c": 7.546, "alpha": 119.34, "beta": 118.82, "gamma": 89.94}, "sites": [["La", "2i", 0.2066, 0.7125, 0.9785], ["La", "2i", 0.272, 0.2504, 0.5444], ["La", "2i", 0.2868, 0.228, 0.0207], ["Co", "1a", 0, 0, 0], ["In", "2i", 0.2514, 0.7476, 0.5001], ["N", "1e", 0.5, 0.5, 0]], "relaxed_in": "r²SCAN", "before_relaxation": {"source": "a calculated one from the Alexandria database", "space_group": "P-1", "cell": {"a": 7.418, "b": 7.438, "c": 7.445, "alpha": 119.84, "beta": 119.51, "gamma": 90.17}, "sites": [["La", "2i", 0.2167, 0.6955, 0.9866], ["La", "2i", 0.252, 0.2388, 0.5091], ["La", "2i", 0.3049, 0.231, 0.0176], ["Co", "1a", 0, 0, 0], ["In", "2i", 0.2508, 0.751, 0.5], ["N", "1e", 0.5, 0.5, 0]]}}, "notes_on_the_results": {"notes": ["The formation energy is relative to double hcp La, ferromagnetic fcc Co (lower in r²SCAN than its usual form), tetragonal In and N₂ molecules.", "No lower state came from starting with parallel spins. The first, coarse run had moments, which died in the relaxation."]}, "run_times": {"relaxation_and_ground_state": ["The learned potential PET-OMat, first guess at the structure, which DFT may not use (10 atoms): 16 s on 4 vCPUs (AMD EPYC).", "r²SCAN single point (10 atoms, 3×3×3 k-mesh, spin-polarised): 34 s on 4 vCPUs (Intel Xeon).", "r²SCAN single point, 4 runs (10 atoms): from 8 s (210 k-points, light settings) to 50 s (210 k-points, spin-polarised, light settings) on 16 vCPUs, summing to 2.0 min.", "r²SCAN relaxation, 2 runs (10 atoms, 5×5×5 k-mesh, spin-polarised): 66 s (10 steps) and 2.2 min (11 steps) on 16 vCPUs.", "r²SCAN single point with band energies (10 atoms, 210 k-points, bands at 421 k-points): 26 s on 16 vCPUs (AMD EPYC).", "Together these used 96 vCPU-minutes."]}}